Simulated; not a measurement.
{"film": "amorphous Sn–Zn oxide (Sn:Zn = 1:1)", "defect": "an oxygen vacancy", "series": "Oxygen vacancies in amorphous Sn–Zn oxide (Sn:Zn = 1:1), from site to site", "method": "Plane-wave PAW DFT in our DFT code, at the one k-point (¼, ¼, ¼) and at the film's own fixed lattice. r²SCAN found the structures, with the middle of a smooth cutoff at 330 eV in the searches and then at 540 eV. HSE06, DD-PBE0 and HISS are single points at those structures, at 510 eV. DD-PBE0 has 1/ε∞ = 0.263 of exact exchange, by the film's calculated ε∞, and HISS is a double range-separated hybrid. An even number of electrons was relaxed without spin, and then tested for a lower magnetic state in r²SCAN, but in the hybrids only at saddles with a narrow gap. \"HSE06, relaxed\" is no single point, but has each structure converged again in HSE06. At each charge DFT relaxed starting structures about the site, and for a full shell that stayed there a learned potential proposed more. The lowest form at the site was taken, which needn't be the lowest in the cell. Where hops were searched, it then settled, step by step, into any lower minimum that it reaches with its electrons kept, either over less than 0.2 eV or, if that minimum is no hop away, by a way no higher than its lowest hop. Values are for the settled form unless they say otherwise. A vacancy lies at that O site of the perfect film which is left over when all O are matched to those by the least movement, so it can move while trapped electrons stay on some of the same metals. An ionised one often settles at another site, and its main level then includes that move. Annealing, which wasn't done, would let an ionised one find lower sites and the glass close up further about it, and so raise its levels. Where no other start held two electrons, some moved metals or an O by 1 to 3 Å to make room for them, and how fast such a form arises is unknown. A formation energy has the Fermi level at the conduction edge, counts O from ½O₂ and H from ½H₂ at rest, and has Kumagai and Oba's correction for a charge's images. A level (q/q′) is the Fermi level at which those charges tie. Levels are counted from the same method's conduction edge in the perfect cell, with its atoms at rest, so a negative one is in the gap and a positive one in the band. That edge is at Γ, from a 2×2×2 mesh. Electrons that spread over more than a quarter of the atoms are the band's, and give no value. Atoms' shares and charges, lengths and harmonic wavenumbers are r²SCAN's. A free energy adds the ideal gas and three modes for each atom that comes or goes, and no other change in the film's vibrations or edges. To see whether the glass itself had relaxed, each full shell's form was undone, with any missing O put back in the best of up to 25 holes. A form one hop away wasn't, and may include such a gain. It's the end of one of the lowest few hops, and others may end lower. A metal counts as bonded to O and to H within 2.6 and 2.35 Å for Sn and 2.5 and 2.25 Å for Zn. A bond to O is broken or made if it passes that by 0.15 Å on both sides. Coordinates are in Å from the O, the vacant site, the H or the middle of two H.", "film's_making": "The film is modelled by 6 cubic and periodic cells of 155 atoms, with no surface and no hydrogen of their own. They're fully oxidised (Sn at +4, Zn at +2), so no cation dopes them, and they have no carriers. A learned potential cooled each from a melt, at 30 K/ps from 1,900 to 700 K, at no pressure. Its cations began mixed at random, and cells so small can't show whether they would separate. r²SCAN relaxed the cells to zero pressure, though a cube keeps a shear stress, mostly of 1 to 2 GPa, and aged them: it put a vacancy (neutral, and +2) or a proton at each O, or a hydride beside each metal atom, relaxed, undid that and relaxed again, and kept forms that were over 0.04 eV lower with no O–O or metal–metal bond. A wider search can still find lower ones. A sputtered or ALD film isn't made so, and its structure may differ.", "known_errors": "A random sample of defects was repeated, across some tens of amorphous oxides of In or Sn with various other cations. At the same structures, 34 r²SCAN levels differed in VASP by 0.03 eV, and 70 formation energies by 0.05 (root mean squares; 2 and 4% of the gap). From each method's conduction edge, 136 levels lay on average 0.53 eV higher in r²SCAN than in the RPA with G₀W₀'s edge, and 0.38 higher in HSE06 (20 and 14% of G₀W₀'s gap). DD-PBE0's and HISS's differed from the RPA's by 2 and 4% of it (root mean squares), though their gaps are 19 and 23% wider. None of those was a one-electron level, or that of a hydroxyl's own search. The following tests are of the same methods in amorphous In–Ga–Zn oxides, and not in this film. At 34 sites r²SCAN's search was repeated with twice the effort and another seed. Of their 60 forms, 49 kept their energy within 0.05 eV. Seven came out lower, by up to 0.4 eV (about 30% of r²SCAN's gap), and four higher, by up to 0.75. Forms in five compositions were relaxed again in cells eight times as large, in r²SCAN at the lower cutoff and with no new search. Some bare vacancies then gave their electrons to the band, and fell by 0.4 to 1.5 eV (30% of r²SCAN's gap or more), so the small cell can hold forms that a film wouldn't. They were all three neutral ones whose filled level lay within 0.3 eV of the conduction edge, three of 13 from there to 0.7, and seven of nine at +1 within 0.6, but none of 13 deeper forms. With electrons kept at the defect, 39 levels moved by 0.05 eV (root mean square; 4% of that gap), and 81 formation energies by 0.06, but 20 others, in which more than five atoms move over 0.5 Å, by 0.18 (15%). Where the ionised vacancy barely stays at its site, how far it settles depends on the search. ", "lab_check": "Nothing that this method gives for defects in this film has been checked against measurements. Against six measured amorphous oxides with Sn or Mg, HSE06's gaps were on average 31% too narrow, and HISS's and DD-PBE0's 12 and 15% off (root mean squares). What follows is of the same method in oxides of In, Ga and Zn alone. We found no measured thermodynamic level or formation energy of this defect in an amorphous film, so those and their trends with composition are unchecked. In crystalline ZnO, each method makes the vacancy deep, with no stable +1 charge, as is observed. Its filled level's depth there was 32% (1.0 eV) less than its absorption peak's energy in HSE06, which misses our bar of 0.8 eV, and 9 to 11% less in DD-PBE0 and HISS. With no bar set, 53 neutral vacancies' filled levels in amorphous InGaZnO₄ were compared with the mean optical depths of states in two sorts of transistor, which were put down to vacancies only by comparison with DFT. On average HSE06's were 17 and 31% too shallow, DD-PBE0's 36 and 13% too deep, and HISS's within 15%. HSE06's gap of amorphous InGaZnO₄ is 21% under measured ones, and DD-PBE0's and HISS's are 8 to 9% over.", "cell": {"atoms": "Sn31 Zn31 O93", "side_Å": 12.52, "film's_density_g/cm³": 6.2}, "site": "cell 5, site 72 (SnZn2), an O that was chosen at random, apart from its cell's others", "that_O_in_the_perfect_film": {"its_metals_(and_how_many_O_each_has)": "Zn at 1.89 Å (4 O), Zn at 2.03 Å (4 O), Sn at 2.06 Å (6 O)", "Bader_charge_e": -1.29, "electron's_potential_energy_over_the_mean_at_O_eV": 0.36, "atoms_within_3.5_Å_xyz": "O 0.00 0.00 0.00; Zn -1.33 -1.31 -0.28; Zn 1.91 -0.09 -0.70; Sn 0.34 1.56 1.30; O 2.28 1.23 0.74; O -1.76 1.80 1.53; O 0.27 3.01 -0.22; O 0.90 0.36 2.94; O -0.37 -3.05 -0.54; O 2.39 -2.03 -0.77; O -1.65 -1.63 -2.25; Zn 0.26 -1.44 3.12"}, "cell's_gap_eV": {"r²SCAN": 1.27, "HSE06": 2.38, "DD-PBE0": 3.2, "HISS": 3.33, "HSE06, relaxed": 2.44}, "calculated_static_permittivity_in_the_correction": 13.5, "charges": [{"charge": "+2", "starting_structures": "25, of which 5 went to another place or bonding", "has_settled_at_another_O_site": {"its_metals_(and_how_many_O_each_has)": "Zn at 2.04 Å (5 O), Sn at 2.13 Å (6 O), Zn at 2.13 Å (4 O), Sn at 2.26 Å (7 O)", "Bader_charge_e": -1.29, "electron's_potential_energy_over_the_mean_at_O_eV": -0.32}, "from_the_chosen_site_Å": 2.94, "film's_change": {"furthest_move": "O by 1.70 Å", "move_over_0.5_Å": "3 O and 4 Zn", "bonds_broken": "2 Sn–O and 2 Zn–O", "bonds_made": "6 Zn–O"}, "atoms_within_3.5_Å_xyz": "O 0.81 -1.39 -0.43; Zn -0.15 -1.19 1.31; Sn 2.39 -0.16 -0.06; O -1.38 0.61 1.91; Sn -1.04 2.35 0.87; O 2.10 1.05 1.56; O -1.92 -1.94 0.94; O 2.09 1.20 -1.62; O -2.91 0.16 -0.30; Zn -2.31 -1.57 -0.98; O 0.69 3.13 0.22; O 0.61 -0.78 3.06; O -1.68 2.57 -1.01; Zn 0.42 -2.95 -1.68; Zn 0.39 1.31 -3.14", "formation_energy_eV": {"r²SCAN": 2.95, "HSE06": 3.14, "DD-PBE0": 3.88, "HISS": 4.27, "HSE06, relaxed": 3.24}, "of_which_the_images'_correction_in_r²SCAN_eV": 0.46, "a_lower_form_one_hop_away": {"hop": "the vacancy moves", "barrier_in_r²SCAN_eV": 0.51, "formation_energy_eV": {"r²SCAN": 2.5, "HSE06": 2.76, "DD-PBE0": 3.51, "HISS": 3.96, "HSE06, relaxed": 2.85}}, "formation_energy_at_the_chosen_site,_before_it_settles_eV": {"r²SCAN": 3.07, "HSE06": 3.21, "DD-PBE0": 3.95, "HISS": 4.31, "HSE06, relaxed": 3.35}}, {"charge": "+1", "starting_structures": "3, of which 1 gave electrons to the conduction band", "trapped_electrons": {"of_the_highest_filled_level": "Zn with 3 O has 23% (and gains 0.29 e), Sn with 5 O has 7% (and gains 0.19 e)", "closest_of_those_metals": "Zn–Sn at 4.04 Å, against 3.68 in the perfect film"}, "film's_change": {"furthest_move": "Zn by 0.69 Å", "move_over_0.5_Å": "1 Zn", "bonds_made": "1 Zn–O"}, "trapped_electrons'_Kohn–Sham_level_eV": {"r²SCAN": -0.13, "HSE06": -0.43, "DD-PBE0": -1.11, "HISS": -0.73, "HSE06, relaxed": -0.58}, "formation_energy_eV": {"r²SCAN": 3.8, "HSE06": 3.85, "DD-PBE0": 4.26, "HISS": 4.67, "HSE06, relaxed": 3.9}, "of_which_the_images'_correction_in_r²SCAN_eV": 0.12}, {"charge": "0", "starting_structures": "29, of which 6 gave electrons to the conduction band", "trapped_electrons": {"of_the_highest_filled_level": "Zn with 3 O has 22% (and gains 0.42 e), Sn with 5 O has 18% (and gains 0.71 e)", "closest_of_those_metals": "Zn–Sn at 3.18 Å, against 3.68 in the perfect film"}, "film's_change": {"furthest_move": "Zn by 0.72 Å", "move_over_0.5_Å": "1 Zn", "bonds_broken": "1 Sn–O", "bonds_made": "1 Zn–O"}, "atoms_within_3.5_Å_xyz": "Zn -1.23 -1.13 -0.17; Sn 0.22 1.33 1.22; O 2.20 1.06 0.70; Zn 2.61 -0.11 -0.80; O -1.62 -1.28 -2.12; O 0.24 2.94 -0.25; O -0.34 -2.92 -0.52; O -1.89 1.85 1.53; O 0.99 0.29 2.98; O 2.48 -2.05 -0.76", "trapped_electrons'_Kohn–Sham_level_eV": {"r²SCAN": -0.61, "HSE06": -1.14, "DD-PBE0": -1.88, "HISS": -1.62, "HSE06, relaxed": -1.2}, "formation_energy_eV": {"r²SCAN": 3.79, "HSE06": 3.66, "DD-PBE0": 3.7, "HISS": 4.19, "HSE06, relaxed": 3.66}}], "level_(+2/0)_from_the_conduction_edge_eV": {"r²SCAN": 0.42, "HSE06": 0.26, "DD-PBE0": -0.09, "HISS": -0.04, "HSE06, relaxed": 0.21}, "that_level_with_the_lower_forms_one_hop_away_eV": {"r²SCAN": 0.64, "HSE06": 0.45, "DD-PBE0": 0.09, "HISS": 0.12, "HSE06, relaxed": 0.41}, "stable_charge_at_the_conduction_edge,_before_any_hop": {"r²SCAN": "+2", "HSE06": "+2", "DD-PBE0": "0", "HISS": "0", "HSE06, relaxed": "+2"}, "those_methods_agree_on_it": false, "levels_with_every_charge_at_the_chosen_site_eV": {"(+2/0)": {"r²SCAN": 0.36, "HSE06": 0.23, "DD-PBE0": -0.12, "HISS": -0.06, "HSE06, relaxed": 0.15}, "(+2/+1)": {"r²SCAN": 0.73, "HSE06": 0.65, "DD-PBE0": 0.31, "HISS": 0.36, "HSE06, relaxed": 0.55}, "(+1/0)": {"r²SCAN": 0.0, "HSE06": -0.2, "DD-PBE0": -0.56, "HISS": -0.47, "HSE06, relaxed": -0.24}}, "correlation_energy_U_there,_the_second_electron's_level_less_the_first's_eV": {"r²SCAN": -0.73, "HSE06": -0.85, "DD-PBE0": -0.87, "HISS": -0.83, "HSE06, relaxed": -0.79}, "repeats": [{"method": "Exact exchange with RPA correlation in our DFT code, on r²SCAN's orbitals, with a screening cutoff of 200 eV and at the same k-point and structures. The program warns of so coarse a mesh, but in one InGaZnO₄ cell a 2×2×2 one moved a level and two barriers by under 0.01 eV (about 1% of a barrier). The gap and the edge are G₀W₀'s, on r²SCAN, with a 2×2×2 mesh and a screening cutoff of 100 eV, and the images' correction is r²SCAN's.", "cell's_gap_eV": 2.75, "level_(+2/0)_from_the_conduction_edge_eV": -0.06}], "notes": ["At charge +2, the film doesn't go back once the defect is undone, but in r²SCAN stays 0.10 eV over where it began.", "At charge +1, in r²SCAN, HSE06 and relaxed HSE06, the highest filled level lies over the conduction edge or within 0.6 eV of it, so in a larger cell the band may take its electrons.", "In DD-PBE0 and HISS, the other charge is the stable one after that hop."], "note_on_the_runs": "A run of rough relaxations has up to four, with the time of all and the steps of the longest.", "run_times": ["rough r²SCAN relaxations of a search, in our DFT code, 34 runs (154 to 155 atoms): 78 to 1,997 s each on 4 vCPUs (AMD EPYC, Intel Xeon).", "relaxations with a learned potential, and not DFT, 2 runs (154 atoms): 5 to 6 s each on one shared H100.", "r²SCAN relaxation and single point, in our DFT code, 6 runs (154 to 155 atoms): 152 to 399 s each on 8 vCPUs (AMD EPYC, Intel Xeon).", "single points in HSE06, DD-PBE0, HISS, with the search for lower states, in our DFT code, 5 runs (154 to 155 atoms): 37 to 71 s each on one H100.", "HSE06 relaxation and single point, in our DFT code, 5 runs (154 to 155 atoms): 21 to 37 s each on one H100.", "the molecule O₂ in each method, in our DFT code (2 atoms): 215 s on 8 vCPUs (AMD EPYC).", "r²SCAN force constants by finite differences, in our DFT code (155 atoms): 620 s on 8 vCPUs (Intel Xeon).", "single point with r²SCAN, then GW, in our DFT code (155 atoms): 35 s on one H100.", "single point with r²SCAN, then the RPA, in our DFT code, 2 runs (154 atoms): 76 s each on one H100.", "single points in r²SCAN, HSE06, DD-PBE0, HISS, with the search for lower states, in our DFT code (155 atoms): 114 s on one H100.", "single points in HSE06, with the search for lower states, in our DFT code (155 atoms): 35 s on one H100."]}